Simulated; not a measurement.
{"formula": "CrCoIr6", "space_group": "P-6m2", "property": "Bader charges", "method": {"name": "r²SCAN, with Bader's analysis of the density", "program": "our DFT code", "known_error": "In our tests on over 100 crystals, our DFT code's and VASP's mean charges of an element differed by 0.01 e in the median, and by about 0.3 e at most, in perchlorates, where our DFT code's match a calculation with all the electrons."}, "notes": ["A Bader charge is not an oxidation state: in a salt it's usually smaller, and in an alloy it also counts how the atoms share the space.", "Our own script averages the atoms' charges, and gives any maximum of the density on a bond between two like atoms of a non-metal or metalloid to those atoms.", "Electrons between the atoms, as in an electride, count as an atom's unless the density has a maximum there.", "The values leave out spin–orbit coupling.", "The remaining notes are on the crystal's structure and ground state.", "r²SCAN puts the magnetic metals Cr, Fe and Co too low in energy beside many of their compounds, so one that has been made can seem unstable, most of all where that element is among its competing phases.", "r²SCAN can give a metal moments that are too large, or that the real one lacks, and can choose the wrong order."], "structure": {"cell": {"a": 5.412, "c": 4.307}, "sites": [["Cr", "1a", 0, 0, 0], ["Co", "1d", "1/3", "2/3", 0.5], ["Ir", "3j", 0.4975, 0.5025, 0], ["Ir", "3k", 0.8344, 0.1656, 0.5]], "relaxed_in": "r²SCAN", "starting_structure": "a calculated one from the Open Quantum Materials Database"}, "values": {"mean_charges_e": {"Cr": 1.11, "Co": 0.63, "Ir": -0.29}, "mean_basin_volumes_Å3": {"Cr": 8.7, "Co": 9.2, "Ir": 15.2}}, "ground_state": {"method": "r²SCAN", "program": "our DFT code", "energy_above_hull_meV_per_atom": 57, "magnetic_order": "ferrimagnetic"}, "run_times": {"this_property": ["Our DFT code, r²SCAN single point with Bader charges (8 atoms, 972 k-points, spin-polarised): 2.9 min on 4 vCPUs (Intel Xeon)."]}}